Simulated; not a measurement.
{"step": "the O vacancy + H₂ → 2 H on its cations", "site": "a vacancy of O", "place": "1.9 Å into the amorphous Al₂O₃ from interface 1, amorphous HfO₂ under amorphous Al₂O₃", "stack": "amorphous HfO₂ on amorphous Al₂O₃", "series": ["the reactions of one O vacancy (at O228, a vacancy of O) in a stack of amorphous HfO₂ on amorphous Al₂O₃, by the reagent", "the step the O vacancy + H₂ → 2 H on its cations, at the O vacancy of amorphous Al₂O₃ in a stack of amorphous HfO₂ on amorphous Al₂O₃, by its depth at interface 1, amorphous HfO₂ under amorphous Al₂O₃", "the O vacancy + H₂ → 2 H on its cations, at the vacancy that O228 leaves in a stack of amorphous HfO₂ on amorphous Al₂O₃, and in stacks made from the same glass, by the share of Zr among Hf and Zr"], "model": "The clean cell has 250 atoms and is 11.0 × 11.0 Å in the plane. It repeats 12 Å of amorphous HfO₂ and 11 Å of amorphous Al₂O₃, with no vacuum. The periodic stack has 12 Å of amorphous HfO₂ and 11 Å of amorphous Al₂O₃, with two abrupt interfaces and no hydrogen. Both glasses were melted and quenched together, with walls to keep their cations from mixing, on the learned potential NEP89, and then annealed on the learned potential PET-MAD, while a restraint kept the layers from polarising along the normal. This one was chosen from 8 that r²SCAN relaxed, by their energies, gaps, built-in fields and odd coordinations. r²SCAN aged it by keeping whichever of 210 local disturbances lowered it, and relaxed its atoms and its period at a fixed area. It is one model of many possible local structures.", "method": "Plane-wave PAW DFT in our DFT code, with waves that fade out about a cutoff of 510 eV and end at 561, the one k-point (¼, ¼, ¼) and 0.01 eV of Gaussian smearing. A model of springs sketched routes for this step, with its possible partners and the sides from which they meet. PET-MAD and another learned potential followed those, and proposed 3 routes. The meta-GGA r²SCAN took a single point at each one's top, and relaxed the ends of the lowest 2, with all atoms free in a fixed lattice. It ran a climbing-image nudged elastic band of five inner images on 2 of them, and the one with about the lowest top is given, with a preference for the named bonds and for low ends. That path dipped under an end, so it was run again from the dip. The screened hybrid HSE06 then relaxed that route's ends and band again. The values in the double range-separated hybrid HISS are single points on HSE06's structures. The values in r²SCAN+rVV10 and the GGA RPBE are single points on r²SCAN's structures. The periodic images of each stage's fitted dipole are removed by this study's own model of layered dielectrics. Every functional's start, top and end were solved with a search for lower electronic states. This is one step at one site of one model, and another mechanism can be lower. The energies have no vibrations, tunnelling or temperature.", "known_errors": "Against 10 measured activation energies of H₂'s reaction with dangling bonds and of the H's loss, with zero-point terms, HSE06 was 0.35 eV off on average (16% of their size). That missed our marks, but beat predicting no change between like cases. The others' mean misses were: HISS 0.36 eV (17%), r²SCAN 0.39 eV (18%). At the Si and Ge of a channel, its barriers counted from H₂ in the gas were on average 0.33 eV too low (21%), and its energies to free an H atom 0.48 eV too high (18%). Some of the measured barriers count from H₂ dissolved in the oxide, which could move that first error by 0.1 eV (6%) either way. Those are all in Si, SiGe, SiC or SiO₂, and no other material's, passivant's or step's energy was checked. In 162 cases drawn at random, a wider search from another seed found a top over 0.1 eV lower in r²SCAN for 11, by up to 1.05 eV (65% of its barrier). In 124 cases, VASP's r²SCAN barrier on the same structures differed by 0.01 eV on average (0.9%). A site alone was relaxed once from the clean stack's structure, with no search for lower forms. ", "conventions": "The reaction energy is the end's less the start's. Each is this route's own local minimum, with the reactants or the products side by side, and their lowest form can lie well under it. Atoms keep their numbers in the clean stack, but for added ones and the site's own H, which follow those, and z runs across the layers. Each near atom is given in one periodic image, so a bond may cross the cell's edge. An IAO charge is an atom's charge in our DFT code's intrinsic atomic orbitals.", "bonds_in_HSE06": {"broken": ["Al124–Al140", "H251–H252"], "formed": ["O115–Al126", "Al124–H251", "Al140–H251", "Al140–H252", "Al168–H252"]}, "barrier_eV": {"HSE06": 0.91, "HISS": 1.01}, "reverse_barrier_eV": {"HSE06": 2.04, "HISS": 2.26}, "reaction_energy_eV": {"HSE06": -1.13, "HISS": -1.25}, "agreement_of_the_functionals": {"spread_of_the_barrier": "0.22 eV, or 24% of HSE06's barrier", "all_give_the_reaction_energy_one_sign": true}, "paths": {"HSE06": {"distance_along_it_angstrom": [0.0, 0.61, 1.38, 2.03, 2.53, 3.05, 3.54], "uncorrected_energy_eV": [0.0, 0.06, 0.38, 0.9, 0.02, -0.92, -1.12], "lengths_angstrom": {"O115–Al126": [2.6, 2.34, 2.25, 2.2, 2.18, 2.14, 2.05], "Al124–Al140": [2.61, 2.62, 2.66, 2.84, 2.99, 3.17, 3.27], "Al124–H251": [3.49, 3.13, 2.61, 2.18, 1.86, 1.68, 1.66], "Al131–H252": [3.7, 3.44, 3.18, 3.26, 3.42, 3.63, 3.74], "Al140–H251": [2.46, 2.24, 1.94, 1.71, 1.68, 1.68, 1.69], "Al140–H252": [2.72, 2.55, 2.28, 2.08, 2.05, 1.94, 1.77], "Al168–H252": [2.86, 2.87, 2.62, 2.23, 2.02, 1.85, 1.85], "H251–H252": [0.75, 0.75, 0.77, 1.05, 1.61, 2.12, 2.33]}}}, "rates": {"about": "Estimates as (kT/h) exp(−barrier/kT), with any zero-point term above, and with no entropy or tunnelling. They are for atoms that already lie as at that end, so the supply of a reactant isn't in them. A barrier under 0.15 eV has none, nor has a path with no top between its ends, or an end that is held or that lies over a dip. The isotope ratio is from the harmonic partition functions of the modes above. An error of 0.1 eV is a factor of 18 at 125 °C, and of 6 at 400 °C.", "forward at 125 °C": {"log10_per_second": {"HSE06": 2.3, "HISS": 1.1}, "spread_in_decades": 2.7, "rate_over_that_with_D_for_every_moving_H": 3.0}, "forward at 400 °C": {"log10_per_second": {"HSE06": 6.9, "HISS": 6.1}, "spread_in_decades": 1.7, "rate_over_that_with_D_for_every_moving_H": 2.4}, "reverse at 125 °C": {"log10_per_second": {"HSE06": -11.7, "HISS": -14.5}, "spread_in_decades": 5.1, "rate_over_that_with_D_for_every_moving_H": 2.3}, "reverse at 400 °C": {"log10_per_second": {"HSE06": -1.4, "HISS": -3.0}, "spread_in_decades": 2.9, "rate_over_that_with_D_for_every_moving_H": 1.8}}, "electrons_in_HSE06": {"gap of amorphous HfO₂, eV": 5.55, "start": {"iao_charges": {"H251": 0.01, "H252": 0.04, "Al140": 0.91, "Al124": 0.89, "Al131": 1.23}, "localised orbitals over the valence edge of amorphous HfO₂": [{"eV": 2.47, "spin": "both", "filling": 1.0, "largest_shares": {"Al140": 0.3, "Al124": 0.29, "O176": 0.06}}]}, "top": {"iao_charges": {"H251": 0.02, "H252": -0.19, "Al140": 1.02, "Al124": 0.98, "Al131": 1.23}, "localised orbitals over the valence edge of amorphous HfO₂": [{"eV": 2.68, "spin": "both", "filling": 1.0, "largest_shares": {"H252": 0.26, "H251": 0.17, "Al124": 0.16, "Al140": 0.12}}]}, "end": {"iao_charges": {"H251": -0.27, "H252": -0.26, "Al140": 1.17, "Al124": 1.23, "Al131": 1.24}, "localised orbitals over the valence edge of amorphous HfO₂": [{"eV": 0.49, "spin": "both", "filling": 1.0, "largest_shares": {"H252": 0.46, "O78": 0.1, "O244": 0.08}}]}}, "ends_in_HSE06": {"start": [{"atom": "H251", "bonds_angstrom": {"H252": 0.748}}, {"atom": "H252", "bonds_angstrom": {"H251": 0.748}}, {"atom": "Al140", "bonds_angstrom": {"O116": 1.781, "O78": 1.898, "O63": 1.953, "Al124": 2.608}, "bond_angles_degrees": [85.9, 102.1, 106.5, 107.1, 121.3, 127.0]}, {"atom": "Al124", "bonds_angstrom": {"O220": 1.805, "O88": 1.922, "O232": 2.1, "O176": 2.114, "Al140": 2.608}}, {"atom": "Al131", "bonds_angstrom": {"O82": 1.722, "O88": 1.736, "O247": 1.77, "O118": 1.819}, "bond_angles_degrees": [92.8, 107.9, 109.1, 111.2, 115.5, 120.1]}], "end": [{"atom": "H251", "bonds_angstrom": {"Al124": 1.66, "Al140": 1.692}, "bond_angles_degrees": [154.3]}, {"atom": "H252", "bonds_angstrom": {"Al140": 1.774, "Al168": 1.851}, "bond_angles_degrees": [100.2]}, {"atom": "Al140", "bonds_angstrom": {"H251": 1.692, "O116": 1.77, "H252": 1.774, "O78": 1.863, "O63": 1.986}}, {"atom": "Al124", "bonds_angstrom": {"H251": 1.66, "O220": 1.778, "O88": 1.9, "O232": 1.95, "O176": 1.962}}, {"atom": "Al131", "bonds_angstrom": {"O82": 1.722, "O88": 1.742, "O247": 1.77, "O118": 1.823}, "bond_angles_degrees": [92.6, 107.5, 108.7, 109.9, 118.4, 119.8]}]}, "near_atoms_in_HSE06_angstrom": {"start": {"H252": [-0.94, 0.01, -0.32], "H251": [-0.26, 0.27, -0.48], "Al140": [0.55, 1.02, 1.72], "Al168": [0.54, -2.08, 0.94], "O244": [1.4, -1.59, -0.57], "O78": [0.18, -0.8, 2.1], "O116": [-0.61, 2.26, 1.19], "O82": [0.63, 0.45, -2.74], "Hf22": [0.5, -1.64, -2.38], "O208": [-2.87, -0.74, 0.16], "O196": [-0.84, -2.99, 0.4], "Al124": [2.96, 0.89, 0.71], "O117": [-1.38, -2.1, -1.99], "O221": [-1.88, 2.35, -1.23], "Al131": [1.88, 1.5, -2.19], "O247": [1.11, 2.87, -1.36], "Al148": [-2.34, -2.43, -0.5], "O88": [3.1, 0.77, -1.2], "O220": [3.51, -0.8, 1.03], "O63": [0.75, 1.23, 3.65], "Al165": [0.43, -1.15, 3.87], "O191": [1.67, 3.71, 1.51], "Al152": [-0.19, 3.91, 1.8], "Al134": [2.37, 3.68, -0.25], "O176": [3.37, 1.63, 2.65], "O232": [3.92, 2.71, 0.32], "O118": [3.04, 1.81, -3.56], "O115": [0.21, -2.84, 4.07], "Hf13": [4.55, 0.37, -2.67], "O238": [3.26, 4.27, -1.74], "O95": [-5.25, 0.17, 2.15], "Al126": [1.78, -4.36, 5.48]}, "top, those over 0.1 Å from the start": {"H252": [0.0, 0.0, 0.0], "H251": [0.92, 0.44, 0.27], "Al140": [0.39, 0.93, 1.82], "Al168": [0.55, -1.98, 0.86], "O244": [1.51, -1.65, -0.65], "O78": [0.21, -0.9, 2.24], "Al165": [0.46, -1.27, 3.98], "O115": [0.29, -2.95, 4.31], "Al126": [1.66, -4.28, 5.41]}, "end, those over 0.1 Å from the start": {"H252": [-0.27, -0.25, 0.34], "H251": [1.6, 1.0, 0.93], "Al140": [0.15, 0.73, 1.76], "Al168": [0.48, -1.87, 0.83], "O244": [1.5, -1.58, -0.67], "O78": [0.22, -1.02, 2.39], "Al124": [3.24, 0.93, 0.73], "Al165": [0.48, -1.33, 4.1], "O191": [1.69, 3.61, 1.46], "O176": [3.36, 1.55, 2.59], "O115": [0.29, -3.01, 4.45], "Al126": [1.62, -4.27, 5.39]}}, "run_times": ["r²SCAN relaxation in our DFT code (250 atoms): 68 s on 16 vCPUs (AMD EPYC).", "r²SCAN single point with a search for lower states in our DFT code (250 atoms): 233 s on 16 vCPUs (AMD EPYC).", "sketches of the reaction's routes from a model of springs: 4 s on 2 vCPUs (AMD EPYC).", "searches for saddles and their ends with a learned potential, and not DFT (251 atoms): 32 s on one shared H100.", "r²SCAN single point in our DFT code, 3 runs (251 atoms): 46 to 103 s each on 16 vCPUs (AMD EPYC 9R45, Intel Xeon, Intel Xeon 6975P-C).", "r²SCAN relaxation of a reaction's end in our DFT code, 2 runs (251 atoms): 272 to 398 s each on 16 vCPUs (Intel Xeon).", "search of the reaction's routes with the learned potential PET-MAD (251 atoms): 1,707 s on 16 vCPUs (AMD EPYC).", "r²SCAN relaxation of a reaction's end in our DFT code, 7 runs (249 to 251 atoms): 11 to 22 s each on one H100.", "r²SCAN elastic band in our DFT code, 3 runs (251 atoms): 53 to 164 s each on one H100.", "r²SCAN single point with a search for lower states in our DFT code, 4 runs (249 to 251 atoms): 15 to 25 s each on one H100.", "HSE06 relaxation in our DFT code (250 atoms): 497 s on 16 vCPUs (AMD EPYC).", "HSE06 single point with a search for lower states in our DFT code (250 atoms): 50 s on one H200.", "HSE06 relaxation of a reaction's end in our DFT code, 3 runs (249 to 251 atoms): 17 to 22 s each on one H100.", "HSE06 elastic band in our DFT code (251 atoms): 115 s on one H100.", "HSE06 single point with a search for lower states in our DFT code, 4 runs (249 to 251 atoms): 52 to 58 s each on one H100.", "HISS single point with a search for lower states in our DFT code, 4 runs (249 to 251 atoms): 66 to 104 s each on one H100.", "HISS single point with a search for lower states in our DFT code (250 atoms): 88 s on one H200.", "RPBE single point with a search for lower states in our DFT code, 4 runs (249 to 251 atoms): 11 to 14 s each on one H100.", "RPBE single point with a search for lower states in our DFT code (250 atoms): 129 s on 16 vCPUs (AMD EPYC).", "r²SCAN+rVV10 single point with a search for lower states in our DFT code, 4 runs (249 to 251 atoms): 13 to 21 s each on one H100.", "r²SCAN+rVV10 single point with a search for lower states in our DFT code (250 atoms): 223 s on 16 vCPUs (AMD EPYC).", "r²SCAN displacements of hydrogen in our DFT code, 3 runs (251 atoms): 438 to 1,091 s each on 16 vCPUs (Intel Xeon)."]}